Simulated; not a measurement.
{"material": "amorphous SiO₂/largely crystalline HfO₂ with an oxide layer of 75% Al and 25% Lu", "family": "dipole layers between amorphous silica and largely crystalline hafnia", "design": {"dopant": "Al", "codopant": "Lu", "share": 25}, "added_cations_1e14_per_cm2": {"Al": 5.44, "Lu": 1.81}, "method": "Learned potentials made this structure. NEP89 quenched the two films, and PET-MAD relaxed them, and then, with every mass set to 25 u, melted the middle of the stack at 5000 K, held it at 3200 K for 4.5 ps, cooled it to 1400 K in 9 ps and then to 100 K, and relaxed it. r²SCAN at 500 eV (PAW, Γ point, dipole correction) then relaxed it for up to 12 steps, towards 0.12 eV/Å. Atoms tagged 0 stayed where the potentials put them, and those tagged 2 moved as one body. The undoped stacks' and crystalline oxides' values were calculated beforehand in the DFT code, with the same PAW files. A threshold shift is the vacuum step of a blank, which is the same stack with a layer of HfO₂, less this stack's.", "check_against_measurements": "This method missed its check: for six elements, differences between mean shifts were 0.32 V off, where 0.25 was allowed and predicting no change gives 0.44. That supports a large change's direction, and not its size. The other quantities are unchecked. Measured with Al alone, in other stacks: +40 mV for each 10¹⁴/cm² (Suarez-Segovia et al., IEEE Electron Device Letters), and +0.12 V for 0.56 nm of its oxide (Zheng et al., IEEE Transactions on Electron Devices, 2022). No measured shift was compared for Lu.", "limits": "There is no silicon channel, gate metal or fixed charge, and the layer was put at the interface by hand. The potentials have no explicit long-range electrostatics. PET-MAD's energies favour large dipoles more than r²SCAN's do, so it probably exaggerates differences between layers. The slab's free faces can set its gap. The melt's height is fixed by an assumed volume for each oxide, which the added thickness mostly repeats.", "note": "This is one small glass. Its step scatters from glass to glass by 0.6 to 1.2 V, depending on the layer, so only the mean of many is a prediction. A state's shares are as the DFT code divides it among the atoms, and another division would give other shares.", "zero_of_the_shifts": "The blank only adds HfO₂ to HfO₂, which should shift nothing, yet its vacuum step lies 0.26 ± 0.05 V from that of the stack with no layer, for an unknown cause. So the zero of these shifts is unsure by about that much, and those from the blank were mostly more negative than the measured ones. This layer's mean shift is negative from the blank and positive from the stack with no layer, so the calculation doesn't show which way it moves a threshold.", "threshold_shift_of_all_cells_V": {"mean": -0.041, "standard_error": 0.077, "cells": 127, "mean_from_the_stack_with_no_layer": 0.223}, "r2SCAN": {"vacuum_step_hafnia_less_silica_eV": -2.384, "slab_gap_eV": 3.723, "highest_filled_state_shares": {"Si": 0.03, "O": 0.94, "Hf": 0.0, "Lu": 0.02, "Al": 0.01}, "lowest_empty_state_shares": {"Si": 0.0, "O": 0.41, "Hf": 0.59, "Lu": 0.0, "Al": 0.0}, "threshold_shift_V": 0.966, "largest_force_left_eV_per_angstrom": 0.084, "dopants": {"Al": {"effective_coordination_number": 3.82, "oxygen_bond_angstrom": 1.76, "share_of_its_oxygens_on_Si": 0.48, "share_of_its_oxygens_on_Hf": 0.43}, "Lu": {"effective_coordination_number": 4.98, "oxygen_bond_angstrom": 2.208, "share_of_its_oxygens_on_Si": 0.5, "share_of_its_oxygens_on_Hf": 0.4}}, "Si_O_Si_bridges": 41, "oxygens_on_one_Si": 14, "O_O_bonds": 0}, "structure_from_the_learned_potentials": {"cell_angstrom": [10.5, 10.5, 29.0], "elements": "Si O O Si Si Si Si O O Si Si O Si O O O O O O Si O O Si O O O O Si O Si O Si O O O O O O Si O O O Si O Si O Si Si O Si O Si Si O O Si O O O O O O O Si O Si O O O O O O O O O Hf Hf Hf O O O Hf O Hf O Hf O Hf Hf Hf O O O Hf O O Hf Hf O O Hf Hf O O O Hf O O Hf O O Hf O O O O O Hf Hf O O Hf O O Hf O O Hf Hf O O O O O O O O O O O Hf O O O O Lu O O Al O Al O O Lu O O O Al Al Al O O O Al", "tags": "00011000001101010111011001100101111101110100111110001101111001001010101012121222221222212211211211212121112211121121212211221222211121121121112211111111111111111111", "positions_angstrom": [[0.76, 0.581, 6.135], [4.452, 4.374, 8.301], [8.65, 3.185, 7.024], [6.104, 7.163, 15.381], [9.952, 4.401, 10.834], [4.683, 7.5, 6.835], [5.706, 1.906, 6.228], [0.191, 9.733, 6.842], [2.17, 0.05, 5.483], [8.631, 1.666, 6.435], [7.23, 7.745, 10.963], [7.961, 7.337, 12.352], [9.533, 9.768, 7.985], [1.175, 0.949, 12.914], [4.379, 6.017, 6.222], [0.489, 3.239, 11.392], [1.183, 1.844, 7.061], [2.996, 2.382, 12.28], [1.307, 3.532, 13.865], [7.881, 0.403, 13.028], [5.341, 3.475, 5.963], [5.527, 10.235, 9.804], [7.868, 3.67, 13.155], [3.704, 10.429, 7.738], [3.813, 7.754, 8.191], [2.436, 7.543, 10.819], [0.122, 5.904, 11.029], [9.352, 4.511, 7.628], [2.787, 3.875, 6.324], [1.379, 2.517, 12.59], [4.206, 8.718, 5.844], [2.169, 4.668, 14.656], [10.119, 10.15, 9.462], [6.33, 4.156, 13.492], [6.278, 2.043, 15.9], [3.876, 10.143, 11.914], [7.197, 1.58, 5.685], [5.692, 8.177, 11.264], [3.211, 4.384, 9.302], [8.593, 4.156, 11.779], [8.646, 0.603, 7.678], [3.832, 4.112, 10.74], [1.56, 3.396, 7.272], [2.054, 3.38, 8.817], [2.579, 7.337, 9.166], [3.697, 0.667, 14.549], [0.779, 7.358, 10.661], [4.128, 2.54, 11.111], [0.954, 7.708, 9.012], [7.62, 7.162, 7.983], [9.89, 1.242, 5.442], [4.726, 0.668, 8.768], [5.326, 9.764, 11.384], [5.452, 2.245, 11.906], [8.622, 8.436, 7.98], [9.466, 9.666, 10.852], [7.269, 6.83, 9.576], [3.888, 1.671, 9.764], [2.307, 1.518, 20.03], [9.582, 4.357, 9.224], [0.354, 4.46, 6.993], [8.023, 9.077, 10.472], [4.675, 0.869, 5.508], [4.265, 4.461, 6.677], [9.122, 0.256, 12.001], [3.661, 10.243, 6.113], [2.477, 5.757, 9.037], [8.454, 5.859, 7.399], [6.462, 10.36, 12.463], [5.608, 1.663, 7.845], [7.716, 1.995, 13.395], [6.298, 7.531, 7.096], [2.24, 5.247, 19.186], [6.495, 1.57, 23.556], [10.237, 6.756, 17.986], [5.057, 1.569, 22.03], [5.873, 1.643, 17.976], [10.312, 5.064, 22.026], [6.169, 10.318, 21.743], [8.94, 5.063, 23.494], [3.643, 6.824, 21.55], [10.307, 1.568, 22.027], [9.994, 4.972, 19.864], [5.054, 8.57, 22.036], [3.641, 10.322, 21.547], [7.642, 10.317, 23.128], [8.901, 3.309, 21.542], [3.398, 6.813, 19.545], [7.645, 6.817, 23.128], [7.646, 3.314, 23.126], [1.618, 0.039, 18.073], [7.646, 7.495, 15.236], [3.684, 8.574, 23.508], [0.663, 4.848, 17.883], [7.469, 1.53, 19.356], [8.895, 6.819, 21.543], [3.313, 10.327, 19.466], [8.594, 10.276, 19.321], [1.243, 8.569, 23.555], [7.45, 5.106, 19.659], [2.392, 6.819, 23.132], [8.543, 3.406, 19.41], [6.178, 3.317, 21.734], [9.998, 1.51, 19.715], [5.907, 5.576, 16.034], [3.297, 3.321, 19.445], [0.928, 3.316, 21.735], [6.501, 5.065, 23.556], [8.158, 3.004, 16.064], [2.41, 9.006, 14.046], [8.204, 9.934, 14.363], [2.394, 3.316, 23.129], [4.77, 1.538, 19.799], [4.756, 8.672, 19.895], [0.921, 6.818, 21.742], [7.178, 6.888, 17.98], [0.919, 10.32, 21.741], [8.702, 6.828, 19.4], [2.39, 10.32, 23.132], [8.936, 8.569, 23.498], [9.501, 9.636, 17.488], [5.964, 8.56, 18.211], [3.685, 1.569, 23.504], [3.65, 3.315, 21.546], [5.928, 5.175, 18.18], [6.17, 6.82, 21.744], [1.248, 5.066, 23.555], [10.306, 8.569, 22.028], [5.061, 5.066, 22.031], [4.638, 6.851, 18.051], [7.081, 3.445, 17.834], [10.026, 8.639, 19.852], [8.892, 10.319, 21.541], [4.723, 5.043, 19.915], [2.25, 8.439, 19.319], [6.496, 8.568, 23.558], [4.583, 3.349, 17.924], [7.473, 8.665, 19.65], [1.243, 1.572, 23.556], [5.388, 8.416, 16.159], [0.689, 8.611, 17.955], [4.485, 10.365, 17.787], [3.689, 5.068, 23.5], [8.935, 1.564, 23.501], [8.688, 4.078, 14.49], [5.026, 2.192, 13.984], [9.486, 3.729, 17.589], [7.106, 10.254, 17.502], [8.416, 10.263, 16.172], [5.252, 6.859, 14.044], [1.013, 1.507, 18.831], [10.465, 8.516, 11.435], [9.076, 1.36, 16.135], [3.521, 9.493, 15.832], [2.102, 6.158, 14.091], [1.574, 3.036, 18.259], [3.786, 4.126, 14.544], [5.189, 5.165, 14.359], [1.405, 7.683, 14.602], [8.625, 7.934, 13.879], [1.823, 8.14, 16.384], [10.235, 7.864, 14.363], [1.591, 4.779, 16.174], [2.681, 10.499, 13.161]]}, "structure_after_r2SCAN": {"cell_angstrom": [10.5, 10.5, 29.0], "elements": "Si O O Si Si Si Si O O Si Si O Si O O O O O O Si O O Si O O O O Si O Si O Si O O O O O O Si O O O Si O Si O Si Si O Si O Si Si O O Si O O O O O O O Si O Si O O O O O O O O O Hf Hf Hf O O O Hf O Hf O Hf O Hf Hf Hf O O O Hf O O Hf Hf O O Hf Hf O O O Hf O O Hf O O Hf O O O O O Hf Hf O O Hf O O Hf O O Hf Hf O O O O O O O O O O O Hf O O O O Lu O O Al O Al O O Lu O O O Al Al Al O O O Al", "tags": "00011000001101010111011001100101111101110100111110001101111001001010101012121222221222212211211211212121112211121121212211221222211121121121112211111111111111111111", "positions_angstrom": [[0.76, 0.581, 6.135], [4.452, 4.374, 8.301], [8.65, 3.185, 7.024], [6.012, 7.117, 15.096], [9.996, 4.417, 10.789], [4.683, 7.5, 6.835], [5.706, 1.906, 6.228], [0.191, 9.733, 6.842], [2.17, 0.05, 5.483], [8.631, 1.666, 6.435], [7.242, 7.698, 10.926], [7.964, 7.195, 12.277], [9.533, 9.768, 7.985], [1.138, 0.879, 12.7], [4.379, 6.017, 6.222], [0.534, 3.244, 11.292], [1.183, 1.844, 7.061], [3.008, 2.323, 12.2], [1.283, 3.403, 13.773], [7.897, 0.406, 12.898], [5.341, 3.475, 5.963], [5.571, 10.238, 9.762], [7.902, 3.67, 13.04], [3.704, 10.429, 7.738], [3.813, 7.754, 8.191], [2.456, 7.531, 10.798], [0.142, 5.92, 11.017], [9.352, 4.511, 7.628], [2.787, 3.875, 6.324], [1.379, 2.45, 12.455], [4.206, 8.718, 5.844], [2.166, 4.602, 14.428], [10.158, 10.142, 9.438], [6.351, 4.08, 13.336], [6.208, 1.836, 15.639], [3.882, 10.106, 11.815], [7.197, 1.58, 5.685], [5.722, 8.177, 11.236], [3.196, 4.405, 9.279], [8.626, 4.138, 11.684], [8.646, 0.603, 7.678], [3.804, 4.13, 10.726], [1.56, 3.396, 7.272], [2.054, 3.38, 8.817], [2.571, 7.337, 9.143], [3.581, 0.6, 14.393], [0.8, 7.372, 10.652], [4.125, 2.551, 11.025], [0.95, 7.723, 9.008], [7.62, 7.162, 7.983], [9.89, 1.242, 5.442], [4.726, 0.668, 8.768], [5.345, 9.753, 11.319], [5.473, 2.242, 11.765], [8.622, 8.436, 7.98], [9.504, 9.668, 10.817], [7.254, 6.803, 9.55], [3.846, 1.654, 9.719], [2.19, 1.351, 19.662], [9.582, 4.357, 9.224], [0.354, 4.46, 6.993], [8.07, 9.028, 10.498], [4.675, 0.869, 5.508], [4.265, 4.461, 6.677], [9.117, 0.347, 11.853], [3.661, 10.243, 6.113], [2.455, 5.764, 8.985], [8.454, 5.859, 7.399], [6.439, 10.415, 12.403], [5.608, 1.663, 7.845], [7.808, 1.987, 13.366], [6.298, 7.531, 7.096], [2.13, 5.072, 18.894], [6.377, 1.409, 23.211], [10.143, 6.591, 17.674], [4.938, 1.408, 21.685], [5.798, 1.486, 17.685], [10.194, 4.903, 21.681], [6.051, 10.156, 21.398], [8.821, 4.902, 23.149], [3.525, 6.663, 21.206], [10.189, 1.407, 21.682], [9.895, 4.812, 19.541], [4.936, 8.409, 21.691], [3.523, 10.161, 21.203], [7.524, 10.156, 22.783], [8.783, 3.147, 21.198], [3.29, 6.644, 19.203], [7.527, 6.655, 22.784], [7.527, 3.152, 22.781], [1.569, -0.134, 17.678], [7.54, 7.555, 15.093], [3.565, 8.413, 23.163], [0.578, 4.698, 17.567], [7.378, 1.386, 19.055], [8.777, 6.657, 21.199], [3.204, 10.168, 19.142], [8.505, 10.119, 19.004], [1.125, 8.408, 23.21], [7.35, 4.947, 19.334], [2.274, 6.657, 22.788], [8.452, 3.258, 19.07], [6.06, 3.156, 21.39], [9.924, 1.326, 19.357], [5.833, 5.528, 15.735], [3.194, 3.157, 19.094], [0.81, 3.155, 21.39], [6.382, 4.904, 23.211], [8.094, 2.822, 15.77], [2.292, 8.932, 13.84], [8.251, 9.845, 14.138], [2.276, 3.155, 22.784], [4.662, 1.4, 19.491], [4.646, 8.509, 19.572], [0.803, 6.657, 21.397], [7.089, 6.742, 17.683], [0.801, 10.158, 21.397], [8.603, 6.675, 19.07], [2.272, 10.158, 22.787], [8.817, 8.407, 23.154], [9.425, 9.44, 17.203], [5.875, 8.404, 17.915], [3.567, 1.408, 23.16], [3.532, 3.154, 21.202], [5.843, 5.027, 17.853], [6.052, 6.658, 21.4], [1.13, 4.905, 23.21], [10.188, 8.408, 21.683], [4.943, 4.905, 21.687], [4.551, 6.696, 17.738], [6.999, 3.298, 17.506], [9.932, 8.473, 19.533], [8.773, 10.158, 21.196], [4.619, 4.884, 19.577], [2.143, 8.283, 19.014], [6.377, 8.406, 23.214], [4.498, 3.189, 17.595], [7.375, 8.514, 19.351], [1.124, 1.411, 23.212], [5.223, 8.312, 15.883], [0.604, 8.417, 17.636], [4.432, 10.234, 17.519], [3.57, 4.906, 23.156], [8.817, 1.402, 23.156], [8.706, 4.098, 14.376], [4.944, 2.091, 13.814], [9.412, 3.577, 17.271], [7.037, 10.094, 17.226], [8.36, 10.105, 15.933], [5.253, 6.79, 13.716], [0.92, 1.335, 18.431], [10.5, 8.537, 11.449], [9.031, 1.198, 15.984], [3.362, 9.441, 15.661], [2.052, 6.051, 13.77], [1.49, 2.87, 17.887], [3.768, 4.076, 14.309], [5.16, 5.108, 14.065], [1.371, 7.544, 14.374], [8.608, 7.853, 13.761], [1.811, 7.918, 16.146], [10.185, 7.71, 14.313], [1.645, 4.784, 15.955], [2.618, 10.423, 12.982]]}, "run_times": ["melt and quench of 2 cells with the learned potential PET-MAD, 64 runs (164 atoms): 2,126 to 6,002 s each on 4 vCPUs (AMD EPYC, Intel Xeon).", "r²SCAN relaxation, 128 runs (164 atoms): 113 to 1,000 s each on 16 vCPUs (AMD EPYC, Intel Xeon).", "HSE06 single point, 4 runs (164 atoms): 379 to 558 s each on 16 vCPUs (AMD EPYC)."]}